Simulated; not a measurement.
{"formula": "C14H12F2N4S2", "space_group": "P-1", "property": "Bader charges", "method": {"name": "r²SCAN+rVV10, with Bader's analysis of the density", "program": "our DFT code", "known_error": "In our tests on over 100 crystals, our DFT code's and VASP's mean charges of an element differed by 0.01 e in the median, and by about 0.3 e at most, in perchlorates, where our DFT code's match a calculation with all the electrons."}, "notes": ["Sites are numbered by element in the order of the structure's list, and are given only where an element's atoms differ by 0.05 e or more.", "A Bader charge is not an oxidation state: in a salt it's usually smaller, and in an alloy it also counts how the atoms share the space.", "Our own script averages the atoms' charges, and gives any maximum of the density on a bond between two like atoms of a non-metal or metalloid to those atoms.", "The remaining notes are on the crystal's structure and ground state.", "In a crystal of molecules, the gap in r²SCAN+rVV10 was typically 35 to 45% narrower than by G₀W₀ in our tests."], "values": {"mean_charges_e": {"C": 0.37, "H": 0.07, "N": -1.28, "S": 0.2, "F": -0.68}, "charges_of_unlike_sites_e": {"C1": 0.01, "C2": -0.14, "C3": 0.49, "C4": 0.05, "C5": 0.43, "C6": 0.02, "C7": 1.15, "C8": 0.92, "C9": 0.53, "C10": 1.03, "C11": 0.55, "C12": -0.13, "C13": -0.02, "C14": 0.34, "H1": 0.13, "H2": 0.1, "H3": 0.09, "H4": 0.07, "H5": 0.05, "H6": 0.07, "H7": 0.07, "H8": 0.03, "H9": 0.09, "H10": 0.01, "H11": 0.07, "H12": 0.05, "N1": -1.28, "N2": -1.21, "N3": -1.3, "N4": -1.31, "S1": 0.23, "S2": 0.17}, "mean_basin_volumes_Å3": {"C": 9.0, "H": 6.2, "N": 14.7, "S": 25.0, "F": 15.1}}, "structure": {"cell": {"a": 7.938, "b": 8.109, "c": 11.186, "alpha": 104.41, "beta": 93.52, "gamma": 98.32}, "sites": [["C", "2i", 0.0019, 0.2281, 0.0689], ["C", "2i", 0.0392, 0.2434, 0.9518], ["C", "2i", 0.0388, 0.8586, 0.601], ["C", "2i", 0.0681, 0.6878, 0.1193], ["C", "2i", 0.0747, 0.2568, 0.4939], ["C", "2i", 0.1461, 0.7199, 0.8845], ["C", "2i", 0.1585, 0.6485, 0.4155], ["C", "2i", 0.1729, 0.0449, 0.7583], ["C", "2i", 0.215, 0.6397, 0.0723], ["C", "2i", 0.2132, 0.8578, 0.5884], ["C", "2i", 0.2554, 0.6573, 0.9564], ["C", "2i", 0.3756, 0.4232, 0.6306], ["C", "2i", 0.4375, 0.0628, 0.1995], ["C", "2i", 0.4836, 0.0321, 0.7158], ["H", "2i", 0.0358, 0.6699, 0.2084], ["H", "2i", 0.0862, 0.1757, 0.1241], ["H", "2i", 0.1766, 0.7261, 0.7925], ["H", "2i", 0.2024, 0.5579, 0.3397], ["H", "2i", 0.2988, 0.0228, 0.1875], ["H", "2i", 0.3246, 0.387, 0.7103], ["H", "2i", 0.3438, 0.5476, 0.6255], ["H", "2i", 0.4648, 0.202, 0.2401], ["H", "2i", 0.4642, 0.993, 0.3737], ["H", "2i", 0.4858, 0.0344, 0.1085], ["H", "2i", 0.5136, 0.4284, 0.6362], ["H", "2i", 0.4915, 0.8285, 0.244], ["N", "2i", 0.0114, 0.3619, 0.5862], ["N", "2i", 0.0157, 0.9764, 0.7082], ["N", "2i", 0.2799, 0.7554, 0.4978], ["N", "2i", 0.2984, 0.9806, 0.6895], ["S", "2i", 0.2373, 0.194, 0.9015], ["S", "2i", 0.2939, 0.2616, 0.4895], ["F", "2i", 0.3205, 0.5693, 0.1364], ["F", "2i", 0.4008, 0.6105, 0.9159]], "relaxed_in": "r²SCAN+rVV10", "starting_structure": "a measured one from the Crystallography Open Database"}, "ground_state": {"method": "r²SCAN+rVV10", "program": "our DFT code", "energy_above_hull_meV_per_atom": 281, "magnetic_order": "none"}, "run_times": {"this_property": ["Our DFT code, r²SCAN+rVV10 single point with Bader charges (68 atoms, 72 k-points): 78 s on 16 vCPUs (Intel Xeon)."]}}